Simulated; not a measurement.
{"formula": "CuNiSbS3", "space_group": "P2_12_12_1", "property": "point defect", "of": {"defect": "Ni on Sb's site"}, "method": {"name": "DD-RSH-CAM supercell at one k-point, with the atoms held where r²SCAN left them after a search in PBEsol, and corrected for its size", "program": "VASP 6.6.1, with our DFT code for the band gap and the permittivities, and pydefect 0.10.1 for the correction"}, "notes": ["Charges from +1 to −3 were calculated, in a supercell of 96 atoms whose images lie 12.3 Å apart. There, at one mean-value k-point, away from Γ, VASP relaxed 28 defect structures with PBEsol, and then, with r²SCAN, the best at each charge that the defect held. A relaxation stops, often at its first step in the second functional, once it is predicted to gain under 4 meV more in the first or 8 meV in the second, and that gain is counted. One that runs out of steps may have up to 50 meV left. The size correction (after Kumagai and Oba) uses a static permittivity of 22 to 29 by axis, from our DFT code's perturbation theory with r²SCAN. That functional gives this crystal a direct gap of only 0.50 eV, so the permittivity is a rough one, from a coarse k-mesh that avoids the points of high symmetry.", "Only the nearest neighbours are listed, so longer bonds may be left out.", "The remaining notes are on the crystal's structure and ground state.", "r²SCAN puts Cu's and Ag's filled d levels too high, so such a compound's gap is typically 0.6 to 1.1 eV too narrow, and can close."], "caution": "Some of these results are doubtful; see the notes after them.", "values": {"host_band_gap_eV": 1.77, "stable_charges": [0, -1], "further_charges_may_be_stable": true, "transition_levels": [{"charges": "0/-1", "above_valence_band_eV": 0.46, "below_conduction_band_eV": 1.31}]}, "structure": {"cell": {"a": 4.907, "b": 7.44, "c": 12.326}, "sites": [["Cu", "4a", 0.0201, 0.1209, 0.4366], ["Ni", "4a", 0.0081, 0.6291, 0.7488], ["Sb", "4a", 0.0458, 0.1275, 0.1331], ["S", "4a", 0.2146, 0.1253, 0.9094], ["S", "4a", 0.223, 0.6296, 0.9075], ["S", "4a", 0.2191, 0.3768, 0.7045]], "relaxed_in": "r²SCAN", "starting_structure": "a calculated one from the Materials Project"}, "ground_state": {"method": "r²SCAN", "program": "our DFT code", "energy_above_hull_meV_per_atom": 0, "magnetic_order": "none"}, "notes_on_the_results": {"notes": ["Those differ slightly, which adds to the error of any difference between the runs, and can by itself fail a check.", "VASP then ran DD-RSH-CAM on three of the defect's structures and on the perfect cell, with the atoms held. Those are the states that were stable in r²SCAN or might become so, with any other spin that lay lowest in PBEsol but that neither of the two could hold, and the hybrid hasn't tested any other charge. The valence-band top is the perfect cell's highest level, moved by r²SCAN's step from its k-point to the true top, and the gap of 1.8 eV is DD-RSH-CAM's by our DFT code. These values leave out spin–orbit coupling, which narrows the ground state's gap by 0.02 eV. DD-RSH-CAM's share of exact exchange falls from 100% at short range to 5% at long range, which is the inverse of the crystal's electronic permittivity, and is half way between at 0.4 Å. Where a band edge is made of d levels whose shell isn't full, DD-RSH-CAM's gap can be far too wide: by 1 to 3 eV in the monoxides from MnO to NiO (Liu et al., 2020, J. Phys.: Condens. Matter 32, 015502). In our tests it is 0.7 eV too wide in TiO₂, whose shell is empty, and in LiCoO₂, whose cobalt has no moment, it is 6.5 eV where HSE06 gives 4.2. In our tests DD-RSH-CAM gives Cu₂O its measured gap, but makes those of CuCl, CuBr and CuI 0.5 to 0.8 eV too wide.", "As the Fermi level rises through the gap, the defect's charge goes from 0 to −1. (0/−1) lies 0.46 eV above the valence-band top and 1.31 eV below the conduction-band bottom. No positive state was found to be stable in the gap.", "Counting from the valence-band top, the study from r²SCAN's energies, in HSE06's gap of 1.4 eV, has (0/−1) at 0.68 eV. That puts (0/−1) 0.74 eV below HSE06's conduction-band bottom.", "At a charge of −1, with two unpaired electrons and 75% of the atoms' spin on one Ni, it has 4 S at 2.22 to 2.42 Å, where Sb had 4 S at 2.51 to 2.88 Å, and lies 0.7 Å off the site. At a charge of 0, with one unpaired electron and 81% of the atoms' spin on one Ni and one Cu, it has 4 S at 2.17 to 2.36 Å, where Sb had 4 S at 2.51 to 2.88 Å, and lies 0.9 Å off the site.", "At a charge of 0, DD-RSH-CAM leaves a force of 2.3 eV/Å, net of any in the perfect cell, on an atom, so that state might gain up to some tenths of an eV by relaxing.", "Where Ni has a partly filled d or f shell, its levels are less sure, since its structures and spins come from semilocal functionals, and a hybrid too can misplace such a shell. At a charge of −3 a state with two unpaired electrons lay lowest in PBEsol, but had some of its charge in a band. So the one that was kept, with no unpaired electrons, may be an excited state, and that charge more stable than it seems.", "These further numbers aren't settled. A state at a charge of −3 isn't counted, since a carrier is held only weakly or loosely, and a distortion that wasn't calculated might trap it. If it is counted, then by DD-RSH-CAM's own states, at 0, −1 and −3, the uncounted state at a charge of −3 misses being stable by 0.25 eV. The energy of so spread an electron depends on the cell. At its one k-point, the perfect crystal's lowest empty level lies 0.17 eV above the conduction-band bottom, and the electron gains up to 0.08 eV by exchange with itself."], "on_the_method": {"known_error": "This sort of defect wasn't checked systematically, but donors' levels deeper than 0.1 eV were 0.4 eV from measured ones on average, and anion vacancies' 0.2 eV."}}, "run_times": {"this_property": ["Our DFT code, r²SCAN DFPT permittivity and Born charges with their ground state (24 atoms, 108 k-points, further k-points of its own for the field's response): 4.8 min on 16 vCPUs (AMD EPYC).", "Our DFT code, RPA@r²SCAN dielectric matrix at one q-point with its ground state (24 atoms, 2 k-points, 1,877 empty bands, 150 eV screening cutoff): 87 s on 16 vCPUs (AMD EPYC).", "Our DFT code, DD-RSH-CAM single point (24 atoms, 54 k-points): 5.5 min on 32 vCPUs (AMD EPYC).", "Our DFT code, DD-RSH-CAM's screened stand-in single point with band energies (24 atoms, 54 k-points, bands at 5 k-points): 9.6 min on 32 vCPUs (AMD EPYC).", "Our DFT code, r²SCAN single point (24 atoms, 24 k-points): 29 s on 4 vCPUs (AMD EPYC).", "Our DFT code, HSE06 single point with band energies (24 atoms, 54 k-points, bands at 5 k-points): 7.3 min on 32 vCPUs (AMD EPYC).", "Our DFT code, r²SCAN single point with band energies (24 atoms, 48 k-points, bands at 4 k-points): 46 s on 4 vCPUs (AMD EPYC).", "Our DFT code, r²SCAN DFPT permittivity and Born charges with their ground state (24 atoms, 30 k-points): 20 min on 16 vCPUs (AMD EPYC).", "Our DFT code, r²SCAN DFPT Γ-point phonons with their ground state (24 atoms, 30 k-points): 3.2 h on 16 vCPUs (AMD EPYC).", "pydefect, finite-size charge corrections, 31 runs: 2 to 4 s each on 4 vCPUs (AMD EPYC), summing to 92 s.", "Its runs, timed or not, include those on the perfect crystal, and the semilocal search for the defect's structures."]}}